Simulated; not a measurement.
{"formula": "Tl2Ba2O5", "space_group": "Pnma", "property": "band gap", "method": {"name": "HSE06, without phonons or spin–orbit coupling, but for the values that name the coupling", "program": "dft", "known_error": "In our tests on 150 semiconductors to which it gave 1 to 4 eV, HSE06 missed the measured gap by 0.3 eV on average, and was up to about 1 eV too narrow in ionic ones."}, "notes": ["The change that spin–orbit coupling makes to the gap is from HSE06 made self-consistent with it."], "structure": {"cell": {"a": 6.072, "b": 17.265, "c": 6.307}, "sites": [["Tl", "4a", 0, 0, 0], ["Tl", "4c", 0.0249, 0.25, 0.0521], ["Ba", "8d", 0.0056, 0.1108, 0.5161], ["O", "4c", 0.3878, 0.25, 0.1198], ["O", "8d", 0.038, 0.6382, 0.0675], ["O", "8d", 0.2576, 0.5129, 0.729]], "relaxed_in": "r²SCAN", "starting_structure": "a measured one from the Crystallography Open Database"}, "values": {"band_gap_eV": 1.24, "gap_type": "direct", "valence_top_at": "Γ", "conduction_bottom_at": "Γ", "least_direct_gap_eV": 1.24, "band_gap_with_spin_orbit_eV": 1.25, "least_direct_gap_with_spin_orbit_eV": 1.25}, "ground_state": {"method": "r²SCAN", "program": "dft", "energy_above_hull_meV_per_atom": 0, "band_gap_eV": 0.77, "band_gap_with_spin_orbit_eV": 0.77, "magnetic_order": "none"}, "run_times": {"this_property": ["HSE06 single point with band energies (36 atoms, 18 k-points, bands at 1 k-point): 39 s on 32 vCPUs (AMD EPYC).", "HSE06 single point with band energies (36 atoms, 9 k-points, bands at 1 k-point): 29 s on 16 vCPUs (AMD EPYC).", "HSE06+SOC single point with band energies (36 atoms, 9 k-points, bands at 1 k-point): 2.1 min on 32 vCPUs (AMD EPYC).", "Together these used 97 vCPU-minutes."]}}